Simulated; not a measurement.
{"formula": "BaSrHfS4", "space_group": "I4mm", "property": "phonon spectrum", "method": {"name": "harmonic phonons by finite displacements in r²SCAN+rVV10", "program": "Our DFT code for the forces and phonopy 4.13 for the interpolation, with our own scripts for the force constants and sums", "known_error": "In our tests of r²SCAN, 11 of 136 crystals with a measured structure had an imaginary mode, and in 7 crystals whose lowest mode was at 20i to 73i cm⁻¹, VASP's lay within 9 cm⁻¹ of it."}, "notes": ["The force constants are from frozen waves at 4 distinct wavevectors, on a superlattice that is at least 9 Å across.", "The LO–TO splitting is from Born charges and ε∞ found by perturbation theory in our DFT code with r²SCAN.", "The optical frequencies at Γ are without the shift of the longitudinal modes.", "The zone's boundary is listed only where a wave doubles the cell.", "The dispersion's lines are in the reciprocal axes of the conventional cell, and run from Γ up to the wave that doubles the primitive cell. A point with * is interpolated, which is least sure for the lowest branches, and can make a real mode imaginary. At ζ = 0 the longitudinal modes have their shift for that direction. On a superlattice under 10 Å across, a low mode with * can be off by half or more, as one was in our test of HfVGe.", "A negative frequency is an imaginary one.", "Wavevectors q are in the reciprocal axes of the conventional cell.", "The values leave out spin–orbit coupling."], "caution": "Some of these results are doubtful; see the notes after them.", "structure": {"cell": {"a": 4.899, "c": 15.404}, "sites": [["Ba", "2a", 0, 0, 0], ["Sr", "2a", 0, 0, 0.2834], ["Hf", "2a", 0, 0, 0.6419], ["S", "2a", 0, 0, 0.475], ["S", "2a", 0, 0, 0.806], ["S", "4b", 0, 0.5, 0.1449]], "relaxed_in": "r²SCAN+rVV10", "starting_structure": "a calculated one from the Alexandria database"}, "values": {"has_imaginary_modes": true, "most_imaginary_frequency_cm-1": -72, "most_imaginary_at": "q = (1/2, 1/2, 0)", "highest_frequency_cm-1": 486, "optical_frequencies_at_gamma_cm-1": [-11, -11, 63, 63, 82, 82, 114, 120, 120, 130, 137, 137, 141, 154, 276, 337, 386, 386], "highest_longitudinal_frequency_at_gamma_cm-1": 443, "frequencies_at_zone_boundary_cm-1": {"q = (1/2, 1/2, 0)": [-72, -57, -43, 59, 61, 71, 76, 99, 107, 111, 120, 135, 192, 193, 199, 200, 229, 268, 303, 375, 486], "q = (0, 0, 1)": [13, 13, 33, 33, 64, 64, 74, 97, 97, 99, 115, 120, 120, 124, 124, 140, 209, 317, 365, 386, 386], "q = (1/2, 0, 1/2)": [26, 40, 44, 52, 59, 81, 86, 88, 111, 120, 130, 134, 152, 162, 169, 206, 210, 279, 314, 385, 463]}, "dispersion_cm-1": {"(ζ, 0, 0)": {"ζ = 0": [-11, 0, 0, 0, 41, 63, 64, 82, 96, 114, 120, 130, 135, 137, 141, 154, 208, 276, 337, 386, 443], "ζ = 1/4*": [29, 31, 34, 50, 63, 68, 80, 84, 103, 121, 126, 136, 137, 145, 148, 183, 209, 275, 326, 386, 455], "ζ = 1/2*": [26, 43, 45, 51, 59, 75, 87, 88, 107, 124, 134, 136, 154, 156, 169, 207, 210, 278, 314, 385, 463], "ζ = 3/4*": [29, 34, 45, 58, 62, 70, 80, 94, 101, 112, 120, 128, 133, 145, 153, 167, 211, 292, 324, 386, 444], "ζ = 1": [13, 13, 33, 33, 64, 64, 74, 97, 97, 99, 115, 120, 120, 124, 124, 140, 209, 317, 365, 386, 386]}, "(ζ, ζ, 0)": {"ζ = 0": [-11, 0, 0, 0, 41, 63, 64, 82, 96, 114, 120, 130, 135, 137, 141, 154, 208, 276, 337, 386, 443], "ζ = 1/8*": [8, 23, 41, 46, 50, 69, 72, 99, 107, 117, 119, 120, 126, 129, 163, 165, 212, 275, 330, 385, 451], "ζ = 1/4*": [-25, 23, 57, 58, 66, 78, 85, 102, 103, 106, 124, 130, 143, 154, 180, 183, 221, 273, 317, 381, 467], "ζ = 3/8*": [-53, -49, 44, 60, 64, 67, 76, 97, 107, 109, 123, 134, 179, 183, 191, 195, 228, 270, 306, 377, 481], "ζ = 1/2": [-72, -57, -43, 59, 61, 71, 76, 99, 107, 111, 120, 135, 192, 193, 199, 200, 229, 268, 303, 375, 486]}, "(0, 0, ζ)": {"ζ = 0": [-11, -11, 0, 0, 0, 63, 63, 82, 82, 114, 120, 120, 130, 137, 137, 141, 205, 323, 367, 386, 386], "ζ = 1/4*": [-8, -8, 14, 14, 28, 63, 63, 84, 84, 108, 120, 120, 132, 136, 136, 141, 205, 322, 367, 386, 386], "ζ = 1/2*": [6, 6, 25, 25, 54, 64, 64, 88, 88, 97, 120, 120, 130, 132, 132, 141, 207, 320, 366, 386, 386], "ζ = 3/4*": [11, 11, 31, 31, 64, 64, 72, 93, 94, 94, 120, 120, 123, 127, 127, 140, 208, 318, 365, 386, 386], "ζ = 1": [13, 13, 33, 33, 64, 64, 74, 97, 97, 99, 115, 120, 120, 124, 124, 140, 209, 317, 365, 386, 386]}}, "density_of_states": {"bin_width_cm-1": 25, "percent_of_modes": [2, 6, 14, 12, 14, 10, 6, 6, 5, 1, 1, 3, 4, 1, 0, 5, 0, 1, 3, 1], "percent_imaginary": 4.0}, "mean_frequency_cm-1": null, "zero_point_energy_meV_per_atom": null, "vibrational_entropy_J_per_K_mol_atoms": null, "isochoric_heat_capacity_J_per_K_mol_atoms": null}, "ground_state": {"method": "r²SCAN+rVV10", "program": "our DFT code", "energy_above_hull_meV_per_atom": 72, "magnetic_order": "none"}, "notes_on_the_results": {"notes": ["There are imaginary modes at 2 of the 4 wavevectors that were calculated. The lowest calculated mode is 72i cm⁻¹ at q = (1/2, 1/2, 0). It has 71% of its kinetic energy on S and 26% on Sr. S moves furthest. So the crystal would distort at 0 K, unless zero-point motion prevents it. Heat can make such a structure stable, which harmonic phonons can't show.", "The sums over the modes don't count as values, since they need every mode to be real. With every imaginary mode, which is 4.0% of all, taken as a real one of the same size, the sums over the zone give a mean frequency of 156 cm⁻¹, a zero-point energy of 29.0 meV per atom, and at 298 K an entropy of 39.8 and a heat capacity of 23.3 J/(K·mol of atoms). The lowest gap in the spectrum runs from 229 to 268 cm⁻¹.", "The remaining notes are on the crystal's structure and ground state.", "At its size, the gap in r²SCAN+rVV10 is typically 20 to 40% too narrow, by our tests, and can be under half the real one."]}, "run_times": {"this_property": ["Our DFT code, r²SCAN+rVV10 single point (7 atoms, 200 k-points): 19 s on 4 vCPUs (Intel Xeon).", "Our DFT code, r²SCAN+rVV10 single point, 39 runs: from 10 s (7 atoms, 200 k-points) to 20 s (14 atoms, 100 k-points) on 16 vCPUs (AMD EPYC), summing to 9.9 min.", "Our DFT code, r²SCAN DFPT permittivity and Born charges with their ground state (7 atoms, 147 k-points, further k-points of its own for the field's response): 24 s on 16 vCPUs (AMD EPYC).", "phonopy, phonon spectrum and thermal properties from given force constants (7 atoms): 2 s on 4 vCPUs (Intel Xeon).", "phonopy, phonon density of states from given force constants (7 atoms): 1 s on 4 vCPUs (Intel Xeon).", "phonopy, phonon dispersion from given force constants (7 atoms): 1 s on 4 vCPUs (Intel Xeon).", "Together these used 2.8 vCPU-hours."]}}